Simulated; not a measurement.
{"formula": "Y2O3", "space_group": "Ia-3", "property": "the elastic constants, and the bulk, shear and Young's moduli", "method": {"name": "small strains, starting from the crystal as relaxed in vdW-DF3-opt2", "program": "VASP 6.6.1", "run_in": "vdW-DF3-opt2", "as_run": ["VASP strained the relaxed crystal, in vdW-DF3-opt2."], "in_general": "The cell is strained slightly along each independent direction, its atoms are relaxed, and the elastic constants are read from the stresses, in the ground state's own method and magnetic order. The moduli are Hill's means for a dense polycrystal at 0 K. They say how a perfect crystal gives at first, and nothing of when it yields or breaks. Our DFT code, VASP or ABINIT gives the forces and stresses, and our own scripts fit the constants to them. Outside our DFT code they also relax the atoms, and they correct VASP's stress for its cutoff."}, "notes": ["VASP strained the relaxed crystal, in vdW-DF3-opt2."], "values": {"bulk_modulus_in_GPa": 146, "shear_modulus_in_GPa": 65, "Young's_modulus_in_GPa": 170}, "structure": {"cell": {"a": 10.595}, "sites": [["Y", "8a", 0, 0, 0], ["Y", "24d", 0.2829, 0, 0.25], ["O", "48e", 0.0982, 0.1408, 0.6299]], "relaxed_in": "vdW-DF3-opt2", "starting_structure": "a measured one from the Crystallography Open Database"}, "notes_on_the_results": {"notes": ["Elastic constants in GPa (atoms relaxed under strains of about 1%): C₁₁ = 216, C₁₂ = 111, C₄₄ = 75.4.", "A polycrystal, by Hill's mean: bulk modulus 146 GPa, shear modulus 65.1 GPa, Young's modulus 170 GPa, Poisson's ratio 0.31."]}, "run_times": {"this_calculation": ["The learned potential PET-OMat, finite-difference Hessian to precondition DFT's relaxation, 3 runs (40 atoms): 9 to 15 s each on 4 vCPUs (Intel Xeon), summing to 39 s.", "VASP, vdW-DF3-opt2 relaxation in a fixed cell for the elastic constants, 3 runs (40 atoms, 32 k-points): from 9.1 min (2 steps) to 56 min (10 steps) on 32 vCPUs (AMD EPYC), summing to 1.7 h.", "Together these used 55 vCPU-hours."]}}